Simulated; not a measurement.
{"property": "adsorption energy", "adsorbate": "Si(nPr)Cl3", "adsorbate_name": "trichloro(propyl)silane", "adsorbate_formula": "C3H7Cl3Si", "surface": "TiN(111), with a full layer of NH in the places of the next N", "series": ["Adsorption of Si(nPr)Cl3 on TiN(111), changing how the surface is ended"], "definition": "The energy of the slab with one adsorbate, less those of the relaxed clean slab and the free adsorbate, so that a negative one means binding. It has no zero-point, thermal or spin–orbit term.", "method": "Plane-wave PAW DFT, with a dipole correction and Gaussian smearing of 0.2 eV, extrapolated to none. r²SCAN+rVV10 relaxed the slabs at a cutoff of 570 eV with a shifted 2×2 mesh, and their energies are single points with a shifted 3×3 mesh. rev-vdW-DF2 and vdW-DF2 each relaxed the lowest structure and its references again, with no search of its own (so a looser form may be lower in it) and with the slab scaled to its own lattice, at 510 eV (570 for vdW-DF2). The free adsorbate is in a box, at Γ with 0.01 eV of smearing, relaxed from a conformer that the learned potential OrbMol chose. The DFT code's cutoffs are the middle of a smooth edge, and its single points have its search for lower electronic states. The slab's runs have no spin.", "slab": "The slab was cut from the bulk crystal, with 7 atomic layers, of which 4 are Ti. The lowest 3 are held at the bulk's places. A held layer of O covers its back. Its cell has 48 Ti, 48 N, 12 H and 12 O, and one adsorbate on one side, which is 1.08 per nm².", "search": "The learned potential PET-MAD with D3 and another learned potential proposed poses from 240 starts and 48 further moves. DFT took a few steps in 10 trials, and went on to relax 4. The search was for the whole molecule, and didn't look for its reactions, whose products may lie much lower. Starts were put in contact, so a barrier may lie between the gas and a structure here.", "known_errors": "This sort of face wasn't checked against measurements. On others r²SCAN+rVV10 mostly bound small adsorbates too strongly, with mean errors of 23% for atoms, radicals and CO on bare metals, 31% for other molecules there and 41% on bare conducting compounds. Against the RPA on its own structures, on Cu, Ru, Mo and TiN, r²SCAN+rVV10 bound molecules more strongly by 0.42 eV on average (44%, in 38 cases), and atoms and radicals by 0.45 eV (12%, in 17). rev-vdW-DF2 did so by 21% and 13%. In 70 random cases, two searches that were at least as thorough as this one differed by over 0.05 eV in five (by up to 1.2 eV, or about 50%), and in a sixth only one of them found a minimum with the molecule whole. So a lower structure is missed in a few per cent or more. In 25 cases, 1.3 to 2 times the area moved the energy by 0.02 eV on average (1%), and 0.19 at most. On ten metallic faces two more held layers moved CO's and O's energies by 0.06 eV on average (2%), and by 0.13 at most.", "notes": ["The full, ordered layer is an idealised ending."], "adsorption_energy_eV": {"r²SCAN+rVV10": -0.64, "rev-vdW-DF2": -0.56, "vdW-DF2": -0.59}, "agreement": "The 3 functionals agree on the sign. They span 0.08 eV, or 12% of r²SCAN+rVV10's value.", "log10_of_the_desorption_rate_per_s": {"about": "Only an estimate, which takes the binding energy for the barrier. Its prefactor of 1e16 per second is assumed, and could be off by two or three powers of ten. Each 0.1 eV of error in the energy is about another, and r²SCAN+rVV10 mostly binds too strongly, so the true rate is probably higher, and may lie outside the range. A reaction may come first.", "150 °C": {"r²SCAN+rVV10": 8, "range_over_the_functionals": [8, 9]}, "300 °C": {"r²SCAN+rVV10": 10, "range_over_the_functionals": [10, 11]}}, "in_r²SCAN+rVV10": {"geometry": {"about": "A bond here is a distance within 0.4 Å of the sum of two covalent radii, or 0.3 Å with H.", "binding": "No atom of it is within bonding distance of the surface, and it has no ordinary hydrogen bond.", "pair_that_comes_nearest_to_a_bond_ang": {"adsorbate Cl to surface H": 2.76}, "height_of_its_lowest_Cl_over_the_outermost_N_ang": 3.28, "largest_move_in_the_slab_but_for_H_ang": {"Ti": 0.02}, "shortest_distance_to_its_periodic_images_ang": 4.57}, "parts_of_the_energy_eV": {"straining_the_slab": 0.03, "straining_the_adsorbate": 0.01, "between_its_periodic_images_without_the_slab": -0.02, "joining_the_two_in_those_shapes": -0.66}, "rVV10's_term_within_the_whole_eV": -0.48, "bader_charges_e": {"net_on_the_adsorbate's_atoms": -0.01}, "dipole_of_the_free_adsorbate_debye": 2.16, "work_function_clean_and_covered_eV": [2.49, 2.8], "other_relaxed_structures": [{"binding": "No atom of it is within bonding distance of the surface, and it has no ordinary hydrogen bond.", "energy_from_the_same_zero_eV": -0.61}, {"binding": "No atom of it is within bonding distance of the surface. It accepts 1 hydrogen bond.", "energy_from_the_same_zero_eV": -0.59}], "structure": {"about": "In Å, from the slab's nearest atom, with z along the outward normal.", "cell_ang": [[10.347, 0.0, 0.0], [-5.174, 8.961, 0.0], [0.0, 0.0, 31.0]], "adsorbate": ["Si -1.81 -2.85 2.94", "C -1.30 1.28 2.30", "C -2.02 -0.04 2.59", "C -1.14 -1.26 2.29", "H -1.00 1.33 1.25", "H -0.40 1.38 2.91", "H -1.94 2.13 2.51", "H -2.33 -0.05 3.64", "H -2.94 -0.10 2.00", "H -0.15 -1.14 2.74", "H -0.99 -1.37 1.21", "Cl -0.65 -4.43 2.34", "Cl -1.85 -2.84 4.98", "Cl -3.72 -3.18 2.28"], "nearest_atoms_of_the_slab": ["H 0.00 0.00 0.00", "H -2.77 1.51 0.01", "H -2.83 -1.54 0.01", "H -0.09 3.02 0.01", "H -0.06 -3.10 0.00", "N -0.11 -0.01 -1.01", "H -5.30 -3.00 0.00", "N -2.71 -1.51 -1.00", "H -2.72 -4.53 0.01", "N -2.71 1.48 -1.00", "H -0.13 -6.00 0.01", "N -0.11 -3.00 -1.01", "N -0.11 2.98 -1.00", "H -5.31 -0.03 0.01", "H -2.71 4.46 0.01", "Ti -1.84 -0.01 -2.05", "N -5.29 -3.00 -1.01", "H 2.48 -1.53 0.01", "N -2.70 -4.49 -1.00", "H 2.48 1.49 0.01", "Ti 0.75 -1.51 -2.08", "N -0.11 -5.99 -1.01", "Ti -1.84 -3.00 -2.06", "Ti 0.75 1.49 -2.08", "Ti -1.83 2.98 -2.07", "N -5.29 -0.02 -1.00"]}}, "as_the_other_functionals_relaxed_it": {"rev-vdW-DF2": {"lattice_longer_by_percent": 0.1, "distance_from_its_Cl_to_H_ang": 2.77}, "vdW-DF2": {"lattice_longer_by_percent": 2.5, "distance_from_its_Cl_to_H_ang": 2.86}}, "orbital_levels_from_the_vacuum_eV": {"about": "An empty level within 1.2 eV of the vacuum is left out.", "r²SCAN+rVV10": {"free_adsorbate": {"highest_filled": -7.87}}}, "runs_below": "They are those on the slab with its adsorbate, and any that ran out of memory. The references' had like inputs, and are left out with their warnings. The first steps were stopped after six on purpose, which the DFT code can call a failure.", "run_times": ["relaxations with a learned potential, and not DFT (134 atoms): 36 s on one shared H100.", "search for poses with the learned potential PET-MAD-S 1.6.0 and D3 (134 atoms): 1,330 s on 16 vCPUs (AMD EPYC).", "r²SCAN+rVV10 first steps from several poses in the DFT code, 3 runs (134 atoms): 462 to 2,348 s each on 8 vCPUs (AMD EPYC, Intel Xeon).", "r²SCAN+rVV10 relaxation, 4 runs (134 atoms): 94 to 258 s each on 8 vCPUs (AMD EPYC, Intel Xeon).", "run in the DFT code that needed more memory, 2 runs: 398 to 760 s each on 8 vCPUs (AMD EPYC).", "r²SCAN+rVV10 single point (134 atoms): 447 s on 16 vCPUs (Intel Xeon).", "r²SCAN+rVV10 single point, 3 runs (134 atoms): 558 to 758 s each on 8 vCPUs (AMD EPYC, Intel Xeon).", "rev-vdW-DF2 relaxation (134 atoms): 1,009 s on 8 vCPUs (Intel Xeon).", "rev-vdW-DF2 single point (134 atoms): 244 s on 8 vCPUs (Intel Xeon).", "vdW-DF2 relaxation (134 atoms): 2,138 s on 8 vCPUs (Intel Xeon).", "vdW-DF2 single point (134 atoms): 187 s on 16 vCPUs (Intel Xeon)."]}